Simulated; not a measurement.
{"formula": "Mg14HfZn", "space_group": "P-6m2", "property": "optical response and colour of a metal", "method": {"name": "r²SCAN", "program": "dft", "known_error": "In our tests on 21 metals, its reflectance near 633 nm missed the measured one by 4 percentage points in the median, but by 19 to 28 in copper, TiN and AuAl₂, and in an earlier test by 38 in VN."}, "notes": ["The spectrum is that of independent particles, without local fields or spin–orbit coupling. The free electrons' damping isn't calculated, but taken as 0.1 eV. The transitions between bands are smeared by 0.1 eV, and their lifetimes, which would smooth peaks and dips, are left out.", "A reflectance is a flat surface's at normal incidence, and the colour is that of its mirror reflection in daylight. They and ε are means over polarisations. The film is free-standing and has that mean ε, and the sunlight is AM1.5G. The sphere is far smaller than the wavelength, and a value for a range is a mean over photon energy. The dip is the lowest clear local minimum from 390 to 750 nm, and its place is only rough.", "The lowest plasmon is taken as the first energy at which ε₁ rises through zero with an ε₂ under 2, or under 5 if that zero is sharp. The strongest peak of energy loss can lie far higher. Over 8 eV ε₁ often grazes zero, so the plasmon can be many eV wide, and another zero could have counted. Its energy hasn't been tested against measurement."], "caution": "The crystal's structure or ground state is in some doubt; see the notes after the results.", "values": {"unscreened_plasma_energy_of_free_electrons_eV": 4.04, "least_unscreened_plasma_energy_over_polarisations_eV": 3.19, "polarisation_of_plasmon_and_onset": "across c", "lowest_plasmon_eV": 11.35, "interband_onset_eV": null, "reflectance_percent": {"450 nm": 79, "550 nm": 79, "633 nm": 80, "650 nm": 80}, "permittivity_at_633_nm": {"ε1": -24, "ε2": 18}, "dip_in_reflectance": {"wavelength_nm": 500, "reflectance_percent": 77}, "interband_ε2": {"0.5 eV": 152, "0.75 eV": 118, "1 eV": 74, "1.25 eV": 48, "1.5 eV": 34, "2 eV": 17, "3 eV": 7.2, "5 eV": 1.3}, "plasmonic_quality_−ε1/ε2_at_633_nm": 1.3, "colour_CIELAB": {"L*": 91, "a*": 1, "b*": 0, "C*": 1}, "sunlight_absorbed_by_an_opaque_piece_percent": 19, "daylight_through_a_10_nm_film_percent": 21, "width_of_hyperbolic_range_eV": 0.0, "absorption_of_a_small_sphere_in_water_um2_per_um3": {"400 to 700 nm": 9.7, "700 to 1350 nm": 2.1}, "mean_interband_ε2_from_800_to_2500_nm": 81}, "structure": {"cell": {"a": 6.327, "c": 10.036}, "sites": [["Mg", "2g", 0, 0, 0.2423], ["Mg", "3j", 0.8286, 0.1714, 0], ["Mg", "3k", 0.8357, 0.1643, 0.5], ["Mg", "6n", 0.4948, 0.5052, 0.2543], ["Hf", "1c", "1/3", "2/3", 0], ["Zn", "1d", "1/3", "2/3", 0.5]], "relaxed_in": "r²SCAN", "starting_structure": "a calculated one from the Alexandria database"}, "ground_state": {"method": "r²SCAN", "program": "dft", "energy_above_hull_meV_per_atom": 73, "magnetic_order": "none"}, "notes_on_the_results": {"notes": ["The free electrons' plasma energy is 4.04 eV (4.4 across c and 3.2 along c). The plasmon is given for light polarised across c, where the crystal conducts best. With the transitions between bands, the lowest plasmon lies at 11.35 eV, where that polarisation's ε₁ rises through zero and ε₂, with the free electrons' part, is 0.16.", "For light polarised across c, the ε₂ of the transitions between bands is already over 1 at 0.3 eV, the lowest energy that is looked at, so no onset is given. A clear window, in which it stays under 1 just above the plasmon, is looked for only where the plasmon lies under 5 eV.", "At 633 nm, depending on the polarisation, it reflects 78% across c and 83% along c, a contrast of 5 points.", "The absorption of a small sphere of it in water has no strong, clear peak between 0.5 and 5 eV, but rises to 242 μm² per μm³ by 5 eV. The sphere's plasmon needs ε₁ near −3.5 and a small ε₂.", "From 0.39 eV to 0.78 eV, ε₁ is negative for one polarisation and positive for another. But to count as hyperbolic it has to be larger in size than ε₂ in both, and no such range is 0.05 eV wide. Within that stretch it comes nearest at 0.56 eV, where ε is −76 + 167i across c and 49 + 120i along c.", "The remaining notes are on the crystal's structure and ground state.", "Another structure of this formula, one from the Materials Project in space group Amm2, lies 6 meV per atom below the crystal."]}, "run_times": {"this_property": ["r²SCAN single point with independent-particle optics (16 atoms, 245 k-points, 199 bands, k·p interpolation between the k-points): 2.6 min on 4 vCPUs (AMD EPYC)."]}}